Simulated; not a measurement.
{"formula": "LaMgAgAl", "space_group": "F-43m", "property": "orbital make-up of the electronic states", "method": {"name": "r²SCAN, with Löwdin's projections of the states", "program": "our DFT code", "known_error": "In our tests on 61 crystals, our DFT code and VASP agreed within 0.05 eV on a centre and 1 point on a share nine times in ten, but another choice of orbitals often changes a share by 10 to 60% of itself, and typically moves a centre by 0.1 eV, or by 0.3 for an early metal's d and 0.7 for a metal's p."}, "notes": ["Our DFT code projects the states on free atoms' orbitals, made orthogonal by Löwdin's method, and our own script averages over energy, so counts and shares are approximate.", "A shell's centre is the mean energy of the middle 80% of its filled states, over all its element's atoms, and its marks are the means around their 10% and 90% points. Its count includes its share of the bonds, so a formally empty shell has one too.", "Energies are from the Fermi level, and states are counted down to −12 eV, or −17 for La 5d and Al 3p. A shell may have gaps between its marks, so its centre is a mean and needn't be a level. Weight in a distant band can pull a mark far out, and the centre too.", "Densities of states are of both spins, and are converged to about 5%, except beside narrow peaks and in dips. Those at the Fermi level are averaged over about 0.1 eV, so beside a steep edge they take in its tail.", "The rest of the states lies in shells that aren't named, such as most elements' outer s, or in no orbital, as between the atoms. Most metals' empty p shells aren't projected on, so their neighbours' counts and shares take in part of that weight.", "The d shell of La is wide enough to take in part of the neighbours' states, so its weight in the filled states and at the Fermi level can be too high.", "The f shell of La is empty in the free atom, so its count is mixed in from other states, and its weight in the filled states and at the Fermi level depends much on the projection."], "values": {"filled_shells": {"La 5d": {"electrons_per_atom": 2.8, "centre_eV": -2.13, "lower_mark_eV": -5.3, "upper_mark_eV": -0.5}, "La 4f": {"electrons_per_atom": 0.1, "centre_eV": -1.67, "lower_mark_eV": -5.0, "upper_mark_eV": -0.2}, "Ag 4d": {"electrons_per_atom": 9.8, "centre_eV": -5.06, "lower_mark_eV": -5.4, "upper_mark_eV": -4.6}, "Al 3p": {"electrons_per_atom": 2.5, "centre_eV": -1.77, "lower_mark_eV": -4.2, "upper_mark_eV": -0.5}}, "states_at_the_fermi_level_per_eV_per_atom": 0.4, "mean_states_per_eV_per_atom_in_ranges_from_the_fermi_level": {"−1.5 to 0 eV": 0.55, "−0.3 to 0 eV": 0.36, "0 to 0.3 eV": 0.49, "0 to 1.5 eV": 0.49}, "shares_at_the_fermi_level_percent": {"La 5d": 43, "Al 3p": 31, "La 4f": 6, "Ag 4d": 3, "the rest": 18}, "states_at_the_fermi_level_per_eV_per_atom_of_its_element": {"La 5d": 0.68, "La 4f": 0.09, "Ag 4d": 0.049, "Al 3p": 0.49}}, "structure": {"cell": {"a": 7.204}, "sites": [["La", "4a", 0, 0, 0], ["Mg", "4b", 0.5, 0.5, 0.5], ["Ag", "4c", 0.25, 0.25, 0.25], ["Al", "4d", 0.75, 0.75, 0.75]], "relaxed_in": "r²SCAN", "starting_structure": "a calculated one from the Alexandria database"}, "ground_state": {"method": "r²SCAN", "program": "our DFT code", "energy_above_hull_meV_per_atom": 76, "magnetic_order": "none"}, "notes_on_the_results": {"notes": ["Within 1.5 eV of the Fermi level the density of states, per eV and atom and averaged over about 0.1 eV, is highest (1.15) at −1.00 eV. It stays above half of that from −1.23 to −0.78 eV. Within 1.5 eV of the Fermi level it is lowest (0.23) at +0.50 eV."]}, "run_times": {"this_property": ["Our DFT code, r²SCAN single point with density of states (4 atoms, 9×9×9 k-mesh, 16×16×16 k-mesh for the density of states): 19 s on 4 vCPUs (AMD EPYC)."]}}